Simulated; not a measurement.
{"formula": "FrK2VO4", "space_group": "I-42m", "property": "orbital make-up of the electronic states", "method": {"name": "r²SCAN+U (U = 1 eV on V), with Löwdin's projections of the states", "program": "our DFT code", "known_error": "In our tests on eleven compounds of Cr to Ni, VASP's U, which acts on other orbitals than our DFT code's, gave the d states 1 to 9 points more of the valence edge, in one made the lowest empty state another band's, and moved the d states' centre up by up to 0.4 eV and the anion's p down by up to 0.6 in the five where those were compared, while another choice of orbitals often changes a share by 10 to 60% of itself."}, "notes": ["Our DFT code projects the states on free atoms' orbitals, made orthogonal by Löwdin's method, and our own script averages over energy, so counts and shares are approximate.", "A shell's centre is the mean energy of the middle 80% of its filled states, over all its element's atoms, and its marks are the means around their 10% and 90% points. Its count includes its share of the bonds, so a formally empty shell has one too.", "What a shell has below the lowest energy that is counted, as in the 2s bands of N, O and F, is left out, so its count can be short.", "Energies are from the valence-band top, and states are counted down to −12 eV, or −17 for K 3p. A shell may have gaps between its marks, so its centre is a mean and needn't be a level. Weight in a distant band can pull a mark far out, and the centre too.", "The U lowers the filled states of the shell that it acts on and raises the empty ones, so these figures depend on its size.", "The shares of the highest filled and the lowest empty state are means over any states that are degenerate with them. Those within 0.3 eV can differ, since a flatter band nearby can outweigh that state.", "The rest of the states lies in shells that aren't named, such as most elements' outer s, or in no orbital, as between the atoms. At the lowest empty state it is so large that the named shells are a poor description. Most metals' empty p shells aren't projected on, so their neighbours' counts and shares take in part of that weight.", "The values leave out spin–orbit coupling.", "The remaining notes are on the crystal's structure and ground state.", "Nearly all the compounds of Fr from which the hull is built are copies of like elements' compounds, so a missing competing phase is likelier than usual.", "In our tests on oxides, the gap in r²SCAN with a U missed measured ones by 0.5 eV on average, and was about as often too wide as too narrow."], "structure": {"cell": {"a": 6.417, "c": 7.953}, "sites": [["Fr", "2a", 0, 0, 0], ["K", "4d", 0, 0.5, 0.25], ["V", "2b", 0, 0, 0.5], ["O", "8i", 0.1557, 0.1557, 0.3764]], "relaxed_in": "r²SCAN+U (U = 1 eV on V)", "starting_structure": "a guess, made by putting other elements into another crystal's structure, with its cell estimated from like compounds, by learned potentials and a fit to DFT's volumes"}, "values": {"filled_shells": {"K 3p": {"electrons_per_atom": 6.0, "centre_eV": -11.88, "lower_mark_eV": -12.1, "upper_mark_eV": -11.8}, "V 3d": {"electrons_per_atom": 3.0, "centre_eV": -2.39, "lower_mark_eV": -2.6, "upper_mark_eV": -2.1}, "O 2p": {"electrons_per_atom": 5.0, "centre_eV": -1.35, "lower_mark_eV": -2.5, "upper_mark_eV": -0.2}}, "shares_within_0.3_eV_of_the_valence_band_top_percent": {"O 2p": 97, "the rest": 3}, "shares_within_0.3_eV_of_the_conduction_band_bottom_percent": {"V 3d": 63, "O 2p": 22, "the rest": 15}, "shares_of_the_highest_filled_state_percent": {"O 2p": 96, "the rest": 4}, "shares_of_the_lowest_empty_state_percent": {"V 3d": 27, "O 2p": 8, "the rest": 65}}, "ground_state": {"method": "r²SCAN+U", "program": "our DFT code", "energy_above_hull_meV_per_atom": 17, "magnetic_order": "none"}, "notes_on_the_results": {"notes": ["The highest energy at which K 3p holds most of the states is −11.74 eV, and the next band begins 5.55 eV above that."]}, "run_times": {"this_property": ["Our DFT code, r²SCAN+U single point with density of states (8 atoms, 6×6×6 k-mesh, 12×12×12 k-mesh for the density of states): 15 s on 16 vCPUs (Intel Xeon)."]}}